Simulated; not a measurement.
{"formula": "MnNi5As", "space_group": "P4/mmm", "property": "magnetocrystalline anisotropy and orbital moments", "method": {"name": "r²SCAN with spin–orbit coupling, in the projected form, by second variation, summed by tetrahedra", "program": "dft", "known_error": "On 20 ferromagnetic metals in our tests, given their measured structures and orders, it had the measured easy direction for 16 and the anisotropy constant within a factor of two for 10, but another order can reverse its sign. r²SCAN has no unique form for spins that can tilt. On 60 random magnets with small cells, in the DFT code but with smearing, older PAW data and coarser k-meshes, the spin–orbit part in its multicollinear form, which we trust less, differed from the projected form's by a median of 21%, and had the other sign for 6. In the projected form, second variation came within 10% of self-consistent runs for 56 of the 58 of those that had both."}, "notes": ["The anisotropy is for 0 K, and includes the dipolar energy. We haven't tested the orbital moments against measurements.", "An element's sites are numbered as they come in the structure.", "The remaining notes are on the crystal's structure and ground state.", "r²SCAN can give a metal moments that are too large, or that the real one lacks, and can choose the wrong order."], "structure": {"cell": {"a": 3.602, "c": 6.491}, "sites": [["Mn", "1a", 0, 0, 0], ["Ni", "1c", 0.5, 0.5, 0], ["Ni", "4i", 0, 0.5, 0.2728], ["As", "1d", 0.5, 0.5, 0.5]], "relaxed_in": "r²SCAN", "starting_structure": "a calculated one from the Alexandria database"}, "values": {"anisotropy_constant_MJ_per_m3": -0.21, "anisotropy_energy_meV_per_magnetic_atom": -0.11, "easy_plane_at_right_angles_to": "c", "direction_is_clear_of_the_k_point_error": true, "field_that_turns_it_out_of_the_plane_T": 0.78, "spin_magnetisation_T": 0.7, "orbital_moments_μB": {"spins along c": {"Mn": 0.015, "Ni1": 0.027, "Ni2": 0.01}, "spins along a": {"Mn": 0.015, "Ni1": 0.029, "Ni2": 0.007}}}, "ground_state": {"method": "r²SCAN", "program": "dft", "energy_above_hull_meV_per_atom": 45, "magnetic_order": "ferromagnetic"}, "notes_on_the_results": {"notes": ["Spin–orbit coupling is added to the collinear state by second variation. In r²SCAN the spin moments within atomic spheres are Mn 3.69, Ni1 0.53, Ni2 0.25, As −0.03 μB. The magnetic atoms are taken to be those of Mn.", "The spins lie in the plane at right angles to c. Along c they cost 0.113 meV per magnetic atom more, so K = −0.215 MJ/m³, to within about 0.024 from the k-points and how they are summed.", "In meV per magnetic atom, the energy along a less that along c is made of −0.041 from spin–orbit coupling in second variation with smearing, +0.005 from removing the smearing and −0.077 from the dipolar fields between the atoms (without a sample's shape). Half the change in each element's spin–orbit energy is Mn +0.007, Ni −0.062, As +0.010. That splits what two elements cause together equally between them, and would add up to the first part if second order were exact.", "Orbital moments are means over a site's atoms, projected on orthogonalised (Löwdin) atomic orbitals, in second variation, and positive where parallel to the atom's spin.", "As a magnet it has no easy axis, and so no magnetic hardness.", "The dipolar part is summed over the spin density of the run without spin–orbit coupling. It leaves out each atom's field on itself, taking an atom to be all the points that lie nearest to it.", "In its projected form, r²SCAN sees the spin density only along the direction that is being tested, so a tilt of the spins away from that direction has no exchange field.", "The finest k-mesh has 3,456 points. The directions' energies are summed on it by tetrahedra, which have no smearing but converge more slowly with the k-mesh. The density, the spin and orbital moments and the elements' shares have a Gaussian smearing of 0.1 eV. The PAW data and the cutoff, of 528 eV, are the defaults of the DFT code."]}, "run_times": {"this_property": ["r²SCAN single point (7 atoms, 432 k-points, spin-polarised): 30 s on 4 vCPUs (Intel Xeon).", "NumPy and SciPy, dipolar sum over the spin density: 5 s on 4 vCPUs (Intel Xeon).", "r²SCAN single point with force-theorem magnetic anisotropy, continued from the converged state (7 atoms, 432 k-points, 3,456-point k-mesh for the non-self-consistent bands, spin-polarised): 3.5 min on 4 vCPUs (Intel Xeon).", "Together these used 16 vCPU-minutes."]}}